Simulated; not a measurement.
{"material": "amorphous Si₀.₈Ga₀.₂O₁.₃₈N₀.₃₅ on 4H-SiC", "family": "amorphous insulators on GaN and silicon carbide", "design": {"channel": "4H-SiC", "host": "Si", "guest": "Ga", "share": 0.2, "nitrogen": 0.2}, "what": "band alignment of amorphous Si₀.₈Ga₀.₂O₁.₃₈N₀.₃₅ on 4H-SiC(0001)", "method": "The line-up is the mean of 10 stacks in r²SCAN, and the insulator's edges are the median of 6 vibrating cells in dielectric-dependent PBE0. All were quenched with the learned potential PET-MAD. The channel's edges are HSE06's, with spin–orbit coupling. The code is our DFT code, but for the channel's lattice and spin–orbit shift and the permittivity, which are VASP's. The interfaces are abrupt, with no interlayer. A stack has a gap if r²SCAN gives it over 0.3 eV at its one k-point. The others are averaged in, and the barriers are unsound if they are the majority. The optical permittivity is from r²SCAN in VASP.", "check_against_measurements": {"summary": "Barriers for holes were compared with 18 photoemission values from three groups, mostly of simple oxides on GaN. A change of insulator within one group's values was 0.63 eV off, against 1.03 eV for predicting no change, but among the metal oxides alone it was hardly better than predicting no change. Barriers for electrons failed the same check (1.6 eV off, no better than no change), and oxynitrides, the interface's own dipole and the other properties are unchecked.", "properties": {"barrier for holes": {"bar": "missed, with an error in a change of 0.63 eV, where 0.5 was allowed and predicting no change gives 1.03", "least_change_taken_as_resolved": "0.65 eV"}}, "failed": {"barrier for electrons": "an error in a change of 1.63 eV, against a bar of 0.50 and 1.60 for predicting no change"}}, "known_limit": "Against 12 measured cases on GaN and SiC, ten of this method's conduction edges were within about 0.8 eV, as often high as low. MgO's was about 3 eV too low, and that of an oxide of Al and Ti 1.5 eV too high. So a change in the barrier for electrons between insulators was no better than predicting none.", "caveats": ["By our own rule, a cell is partly crystallised if its cations' strongest Bragg peak is over half a perfect crystal's. Glassy ones have 0.15 to 0.4 of it, and some lie between.", "The hybrid's gaps of these glasses can miss those of real films by about 2 eV either way. Silica's is 9.9 eV against a measured 8.9 (Afanas'ev and Stesmans, 2000), and MgO's barriers on GaN are 2.3 eV for holes and 0.1 for electrons, against a measured 1.2 and 2.8 (Supardan and colleagues, 2019)."], "against_photoemission": "This very pair wasn't compared. In the check's SiO₂ on 4H-SiC, the insulator's conduction edge over the channel's valence edge is 0.13 eV above one group's measured value, and the barrier for holes is 0.88 eV above one group's measured value. Nitrogen moves the valence edge, and this design may miss by another amount.", "percent_of_stacks_with_a_gap": 90.0, "channel_gap_ev": 3.137, "values": {"electron_barrier_ev": 1.738, "hole_barrier_ev": 1.918, "insulator_gap_ev": 6.793, "density_g_cm3": 2.655, "optical_permittivity": 2.536}, "standard_errors_of_sampling": {"electron_barrier_ev": 0.136, "hole_barrier_ev": 0.135, "insulator_gap_ev": 0.085, "density_g_cm3": 0.04, "optical_permittivity": 0.024}, "partly_crystallised_but_counted_with_the_rest": {"stacks": "0 of 10", "cells_of_the_glass": "0 of 6"}, "definitions": "The barrier for holes is the channel's valence edge less the insulator's, and that for electrons is the insulator's conduction edge less the channel's. By our own rule, the glass's valence edge passes over one filled level for every 20 anions, which in oxides usually puts it 0.2 to 0.7 eV under the highest, and with nitrogen can put it further. Its conduction edge passes over up to as many empty levels that are spread over fewer than ten atoms.", "run_times": ["r²SCAN and HSE06 on the channel's crystal in our DFT code (8 atoms): 8 s on 16 vCPUs (Intel Xeon).", "melt, quench and vibrations of the glass with PET-MAD, 6 runs (120 atoms): 1,147 to 1,505 s each on 4 vCPUs (Intel Xeon).", "r²SCAN relaxation of the glass in our DFT code, 6 runs (120 atoms): 167 to 395 s each on 16 vCPUs (AMD EPYC).", "levels of the glass in our DFT code, once with HSE06 and twice with dielectric-dependent PBE0, 6 runs (120 atoms): 233 to 493 s each on 16 vCPUs (AMD EPYC, Intel Xeon).", "melt and quench of the insulator on the channel with PET-MAD, 10 runs (288 atoms): 742 to 2,166 s each on 16 vCPUs (AMD EPYC, Intel Xeon).", "r²SCAN relaxation of the stack in our DFT code, 10 runs (384 atoms): 125 to 421 s each on 16 vCPUs (AMD EPYC, Intel Xeon)."]}